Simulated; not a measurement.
{"material": "amorphous Si₈₉Al₁₁ oxynitride with 35% N", "nominal_atomic_percent": {"Al": 4.14, "N": 21.82, "O": 40.52, "Si": 33.52}, "how_its_cells_were_made": "The learned potential PET-MAD-S 1.6 cooled 6 melts of about 101 atoms (starting temperature 3900 to 4400 K) at 87 to 97 K/ps, with its pressure corrected to DFT's, to 45% of their starting temperature, and then to 300 K in a few ps. VASP, in r²SCAN+rVV10 without spin, then relaxed each glass's atoms and volume at 0 K. Springs kept the hot anions from pairing. So fast a quench leaves more disorder than a real glass has, and the composition may really crystallise or unmix.", "cells": 6, "density": {"method": "The volume that VASP's r²SCAN+rVV10 gave after the learned potential's quench.", "known_error": "It was 4% from the measured density (root mean square) in 45 oxide glasses and dense films.", "g_per_cm3": 2.63}, "thermal_conductivity": {"method": "Calculated by the harmonic theory of Allen and Feldman, in r²SCAN+rVV10 without spin, by our plane-wave PAW DFT code. That relaxed each cell's atoms again at its volume, to 0.003 eV/Å, and found its force constants by perturbation theory, at 500 eV and Γ. They were interpolated to 4×4×4 wavevectors, with the long-ranged forces of the Born charges. A mode's diffusivity sums its couplings to the others by the heat flux, and we gave that sum's delta function a Gaussian's standard deviation of 1.6 to 1.7 meV, which is four spacings of the lower half of the modes. The modes have Bose–Einstein statistics, and the structure is frozen at every temperature. Anharmonicity, the long free paths of sound waves, any electrons' heat and a film's interfaces are left out.", "known_error": "It usually reads low, and it failed its check on films. For about 55 bulk oxide glasses at room temperature, it gave a median 0.8 of the measured value, and 0.65 to 1.1 for eight in ten. About a quarter of those were measured as diffusivities, which we multiplied by our own heat capacities. For 19 oxide and nitride films the median was 0.8 too, but that range was 0.5 to 1.6, and it predicted the changes between one laboratory's films no better than assuming none. In–Zn and In–Ga–Zn oxides read 0.45 to 0.75, and no oxide of Hf or Zr could be checked. Other temperatures are nearly unchecked, and the cold values can be much lower still, as Si₃N₄'s was at 100 K.", "numerical_tests": "In tests on three to fourteen oxide cells each, other k-points, a higher cutoff or HSE06 moved the value at 300 K by under 2%. Twice the atoms moved Al₂O₃'s by 2%, and SiO₂'s by −1 ± 8%. VASP's force constants, with our own sum, agreed within 3% in two cells.", "at_300_k_w_per_m_k": 1.05, "its_standard_error_over_the_cells": 0.02, "by_cell_at_300_k_w_per_m_k": {"1": 1.06, "2": 1.11, "3": 1.07, "4": 1.02, "5": 0.958, "6": 1.09}, "thermal_diffusivity_at_300_k_mm2_per_s": 0.556, "by_temperature_w_per_m_k": {"100 K": 0.436, "150 K": 0.662, "200 K": 0.83, "250 K": 0.956, "300 K": 1.05, "400 K": 1.18, "500 K": 1.26, "600 K": 1.32}}, "minimum_thermal_conductivity": {"method": "Cahill and Pohl's formula, for comparison, with the speeds of sound from Voigt's averages of VASP's r²SCAN+rVV10 elastic constants. For those a learned potential proposed how the ions follow a strain.", "known_error": "For about 75 oxides and nitrides, the value at 300 K was a median 1.0 times the measured one, and 0.7 to 1.6 for eight in ten. Such cells' Young's moduli average about a fifth under the measured ones, so the speeds are probably a tenth low.", "longitudinal_and_transverse_speeds_km_per_s": [7.74, 4.49], "at_300_k_w_per_m_k": 1.3, "at_high_temperature_w_per_m_k": 1.7}, "thermodynamics": {"method": "Our harmonic sums over the same r²SCAN+rVV10 modes of our DFT code, at constant volume.", "known_error": "They weren't checked against measurements. They leave out anharmonicity, expansion, the glass transition and the configurational entropy.", "heat_capacity_j_per_g_k": {"100 K": 0.213, "150 K": 0.367, "200 K": 0.502, "250 K": 0.619, "300 K": 0.718, "400 K": 0.868, "500 K": 0.968, "600 K": 1.04}, "vibrational_entropy_at_300_k_j_per_k_and_mole_of_atoms": 12.1, "zero_point_energy_mev_per_atom": 106.0}, "vibrations": {"method": "Our sums over the same harmonic r²SCAN+rVV10 modes and Allen–Feldman diffusivities of our DFT code, with the cells pooled. A participation ratio is 1 where all atoms share a mode's energy equally.", "known_error": "They weren't checked against measurements. In four cells of various glasses, VASP's wavenumbers agreed within about 5 cm⁻¹ (root mean square). So small a cell describes the lowest band poorly, and overstates a localised mode's participation ratio.", "columns": ["per cent of the modes", "their mean diffusivity in mm²/s", "per cent of the conductivity at 300 K", "their mean participation ratio at Γ", "per cent of the infrared intensity at Γ, by the Born charges of every cell"], "by_wavenumber_per_cm": {"0 to 100": [2.7, 1.232, 10.4, 0.38, 0.1], "100 to 200": [9.9, 0.798, 23.5, 0.47, 0.5], "200 to 300": [12.3, 0.668, 22.7, 0.47, 1.3], "300 to 400": [13.3, 0.549, 18.1, 0.48, 4.1], "400 to 500": [11.7, 0.429, 10.8, 0.47, 7.5], "500 to 600": [7.0, 0.376, 4.7, 0.39, 4.6], "600 to 700": [7.0, 0.355, 3.6, 0.35, 5.8], "700 to 800": [8.4, 0.246, 2.4, 0.3, 8.6], "800 to 900": [7.2, 0.191, 1.3, 0.23, 17.1], "900 to 1000": [6.3, 0.182, 0.8, 0.16, 19.9], "1000 to 1100": [7.4, 0.238, 0.9, 0.21, 20.5], "1100 to 1200": [5.4, 0.293, 0.6, 0.16, 8.3], "1200 to 1300": [1.3, 0.153, 0.1, 0.05, 1.6], "1400 to 1500": [0.1, 0.017, 0.0, 0.02, 0.2]}}, "dielectric_response": {"method": "Perturbation theory in r²SCAN+rVV10 by our DFT code, on a shifted 2×2×2 mesh, with the ions' part from the harmonic modes at Γ. One soft mode can dominate that part in a cell, so these are medians over every cell.", "known_error": "These weren't themselves checked against measurements. In 356 oxide cells both constants were a median 2% above those of a method in VASP, whose static constant erred by about 25% against measured oxides. That one was 1.6 to 1.8 times too high for five of nine films with much La or Zr, and only 0.4 to 0.6 of the four highest measured constants, those of Nb₂O₅, SrTa₂O₆, LaLuO₃ and a bismuth borate.", "electronic_dielectric_constant": 2.83, "static_dielectric_constant": 5.73, "mean_born_charges_e": {"Al": 2.74, "N": -2.13, "O": -1.78, "Si": 3.2}}, "run_times": ["r²SCAN+rVV10 relaxation, perturbation theory with a field and Allen–Feldman sums in our DFT code, 6 runs (101 to 103 atoms): 312 to 504 s each on 16 vCPUs (AMD EPYC)."]}